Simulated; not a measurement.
{"formula": "La2Mo3O12", "space_group": "C2/c", "property": "effective masses", "method": {"name": "r²SCAN without spin–orbit coupling or phonons, as the bare bands' conductivity masses, averaged over each edge's carriers at 300 K", "program": "The DFT code and BoltzTraP2 26.3.1"}, "notes": ["A carrier's mass is the harmonic mean over directions.", "The distance to the next band is the least at one k-point, among the states within 0.1 eV of the edge.", "Coordinates of k are in the reciprocal axes of the conventional cell.", "The remaining notes are on the crystal's structure and ground state.", "In a wide-gap oxide of Ti, V, Nb, Ta, Mo or W, the gap in r²SCAN is typically 0 to 15% below the measured edge of absorption, by our tests."], "caution": "Some of these results are doubtful; see the notes after them.", "values": {"electron_mass_mₑ": 5.6, "electron_masses_by_direction_mₑ": {"at 5° from the normal to the ab plane": 3.7, "at 5° from a": 4.8, "along b": 18}, "electron_density_of_states_mass_mₑ": 7.9, "effective_density_of_conduction_states_at_300_K_per_cm3": 5.6e+20, "conduction_bottom_at": "zone-boundary point k = (0, 1, 0)", "distance_to_the_next_conduction_band_eV": 0.0, "hole_mass_mₑ": 8.7, "hole_masses_by_direction_mₑ": {"at 7° from [10−1]": 5.5, "at 20° from [101]": 8.8, "along b": 21}, "hole_density_of_states_mass_mₑ": 11, "effective_density_of_valence_states_at_300_K_per_cm3": 9e+20, "valence_top_at": "Γ", "distance_to_the_next_valence_band_eV": 0.0}, "structure": {"cell": {"a": 7.594, "b": 11.909, "c": 12.035, "beta": 108.26}, "sites": [["La", "8f", 0.1706, 0.1236, 0.0908], ["Mo", "4e", 0, 0.8751, 0.25], ["Mo", "8f", 0.1656, 0.3708, 0.5746], ["O", "8f", 0.0169, 0.447, 0.9007], ["O", "8f", 0.0621, 0.2748, 0.4616], ["O", "8f", 0.1203, 0.2036, 0.8797], ["O", "8f", 0.157, 0.0442, 0.4576], ["O", "8f", 0.1622, 0.0385, 0.7168], ["O", "8f", 0.232, 0.1978, 0.291]], "relaxed_in": "r²SCAN", "starting_structure": "a calculated one from the Materials Project"}, "ground_state": {"method": "r²SCAN", "program": "dft", "energy_above_hull_meV_per_atom": 0, "magnetic_order": "none"}, "notes_on_the_results": {"notes": ["The conduction band comes within 0.02 eV of its bottom at Γ too."], "on_the_method": {"known_error": "We have no test on bands as narrow as its electrons' and holes', whose masses depend strongly on the functional, and whose real carriers often hop as small polarons."}}, "run_times": {"this_property": ["r²SCAN single point with band energies, 5 runs (34 atoms, 18 k-points): from 20 s (bands at 34 k-points) to 2.3 min (bands at 320 k-points) on 16 vCPUs, summing to 6.1 min.", "r²SCAN single point with band energies (34 atoms, 18 k-points, bands at 1 k-point): 21 s on 4 vCPUs (AMD EPYC).", "BoltzTraP2, band interpolation and Boltzmann transport (34 atoms, 22 bands, 491 irreducible k-points): 5 s on 4 vCPUs (Intel Xeon).", "Together these used 99 vCPU-minutes."]}}